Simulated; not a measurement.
{"formula": "AgMg2WO6", "space_group": "P2_1/c", "property": "magnetic ground state among collinear orders", "method": {"name": "r²SCAN", "program": "dft", "known_error": "On insulators without a U in our tests, it told rightly whether a magnet has a net moment or is an antiferromagnet in 124 of 135, missed measured ordered moments by 0.4 μB on average, and gave an order to 9 of 22 that really have none. Its competing phases and elements may have used any of our builds. Put on one zero, their energies agreed within 0.13 meV per atom in nine of ten, but about one magnetic run in fifty ended in another state."}, "notes": ["The moments are spins alone, and a site's is that within a sphere whose radius is about 0.4 of its atom's shortest bond.", "A label such as O1 counts that element's sites, in the structure's order.", "The values with spin–orbit coupling rest on a further run, with no atom moved and the spins started along c. All the others leave it out."], "caution": "Some of these results are doubtful; see the notes after them.", "values": {"magnetic_order": "antiferromagnetic", "kind_of_order_is_decided_in_this_method": true, "net_moment_μB_per_formula_unit": 0.0, "site_moments_μB": {"Ag": [0.37, -0.37], "O1": [0.07, -0.07], "O2": [0.13, -0.13]}, "with_spin_orbit": {"sizes_of_spin_moments_μB": {"Ag": 0.37}}, "without_it_on_the_same_k_points": {"sizes_of_spin_moments_μB": {"Ag": 0.37}}, "list_of_orders": [{"order": "the ground state's order (spins opposed in all of the Ag–Ag pairs at 5.14 Å, none at 5.32 Å and none at 5.53 Å)", "energy_meV_per_magnetic_atom": -25}, {"order": "spins opposed in all of the Ag–Ag pairs at 5.14 Å, none at 5.32 Å and all at 5.53 Å", "energy_meV_per_magnetic_atom": -24}, {"order": "spins opposed in none of the Ag–Ag pairs at 5.14 Å, all at 5.32 Å and half at 5.53 Å", "energy_meV_per_magnetic_atom": -21}, {"order": "spins opposed in all of the Ag–Ag pairs at 5.14 Å, all at 5.32 Å and half at 5.53 Å", "energy_meV_per_magnetic_atom": -0.3}, {"order": "parallel spins", "energy_meV_per_magnetic_atom": 0}]}, "structure": {"cell": {"a": 5.133, "b": 5.313, "c": 9.688, "beta": 121.1}, "sites": [["Ag", "2a", 0, 0, 0], ["Mg", "4e", 0.2109, 0.0276, 0.713], ["W", "2d", 0.5, 0, 0.5], ["O", "4e", 0.1547, 0.1683, 0.4744], ["O", "4e", 0.2132, 0.729, 0.3731], ["O", "4e", 0.4516, 0.1505, 0.3093]], "relaxed_in": "r²SCAN", "starting_structure": "a calculated one from the Materials Project"}, "ground_state": {"method": "r²SCAN", "program": "dft", "energy_above_hull_meV_per_atom": 111}, "notes_on_the_results": {"notes": ["By their coarse meshes of k-points, the list's energies can be several meV off.", "Another structure of this formula, one from the Materials Project in space group P1, lies 14 meV per atom below the crystal.", "Spins are opposed in all of the Ag–Ag pairs at 5.13 Å and in none at 5.31 Å. The spins form alternating (100) layers, 4.4 Å apart.", "This is the lowest state found from ten collinear starts. The list's distances and energies, per Ag, are from rougher runs with fewer k-points, on the structure relaxed from parallel spins. With the two compared states relaxed and with the full k-points, this state lies 26 meV per Ag below parallel spins. The list leaves out further states, from +0.7 up. In the list, the state at 0 is a metal.", "Without a U, the gap in r²SCAN of a compound with moments on an open d shell can be several times too narrow."]}}